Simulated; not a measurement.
{"formula": "LaYRuCu", "space_group": "F-43m", "property": "relaxed structure and formation energy", "method": {"name": "r²SCAN", "program": "dft", "known_error": "On alloys and other crystals with few anions or none in our tests, it missed measured formation enthalpies by 0.05 eV per atom and volumes by 1.5% on average. Its competing phases and elements may have used any of our builds. Put on one zero, their energies agreed within 0.13 meV per atom in nine of ten, but about one magnetic run in fifty ended in another state."}, "notes": ["A learned potential took the relaxation's first steps, and DFT finished it. No distortion of lower symmetry was looked for, except any that an order of spins or orbitals brings, so the crystal may be unstable against one.", "The hull is built from a list of measured and predicted phases of these elements, in the same method. Most of those were relaxed by a learned potential and then loosely by DFT, which in a few left the potential's cell as it was.", "In our tests the cohesive energies of 22 transition metals missed by 0.4 eV per atom on average, and a compound carries its elements' errors in proportion.", "The states at the Fermi level are averaged over about 0.1 eV.", "Our list of phases has no other structure of this formula, so none was compared."], "structure": {"cell": {"a": 7.016}, "sites": [["La", "4a", 0, 0, 0], ["Y", "4b", 0.5, 0.5, 0.5], ["Ru", "4c", 0.25, 0.25, 0.25], ["Cu", "4d", 0.75, 0.75, 0.75]], "relaxed_in": "r²SCAN", "before_relaxation": {"source": "a calculated one from the Alexandria database", "space_group": "F-43m", "cell": {"a": 7.049}, "sites": [["La", "4a", 0, 0, 0], ["Y", "4b", 0.5, 0.5, 0.5], ["Ru", "4c", 0.25, 0.25, 0.25], ["Cu", "4d", 0.75, 0.75, 0.75]]}}, "values": {"formation_energy_eV_per_atom": -0.202, "energy_above_hull_meV_per_atom": 94, "cohesive_energy_eV_per_atom": 4.76, "band_gap_eV": 0.0, "states_at_fermi_level_per_eV_per_atom": 0.65, "unenhanced_sommerfeld_coefficient_mJ_per_K2_per_mol_of_atoms": 1.53, "density_g_per_cm3": 7.55, "volume_Å3_per_atom": 21.58, "magnetic_order": "none", "dimensions_of_bonding": 3, "is_polar": false, "nearest_neighbours_Å": {"La–Cu": 3.04, "Y–Ru": 3.04}, "neighbours": {"La": "4 Cu at 3.04 Å, 4 Ru at 3.04 Å and 6 Y at 3.51 Å", "Y": "4 Ru at 3.04 Å, 4 Cu at 3.04 Å and 6 La at 3.51 Å", "Ru": "4 Y at 3.04 Å, 4 La at 3.04 Å and 6 Cu at 3.51 Å", "Cu": "4 La at 3.04 Å, 4 Y at 3.04 Å and 6 Ru at 3.51 Å"}, "lowest_mixture_of_other_formulas": [{"formula": "La2Ru", "space_group": "Pnma", "share_of_atoms": 0.375, "formation_energy_eV_per_atom": -0.319, "structure_is_from": "OQMD"}, {"formula": "YCu2", "space_group": "Imma", "share_of_atoms": 0.328, "formation_energy_eV_per_atom": -0.244, "structure_is_from": "the Materials Project"}, {"formula": "Y4Ru3Cu", "space_group": "P4/mmm", "share_of_atoms": 0.25, "formation_energy_eV_per_atom": -0.329, "structure_is_from": "Alexandria"}, {"formula": "YRu2", "space_group": "P6_3/mmc", "share_of_atoms": 0.047, "formation_energy_eV_per_atom": -0.314, "structure_is_from": "the Materials Project"}], "energy_above_that_mixture_meV_per_atom": 94}, "notes_on_the_results": {"notes": ["The formation energy is relative to double hcp La, hcp Y (ferromagnetic in r²SCAN, unlike the real metal; the moments lower that metal by about 40 meV per Y atom), hcp Ru and fcc Cu.", "No lower state came from starting with parallel or opposed spins."]}, "run_times": {"relaxation_and_ground_state": ["The learned potential PET-MAD, first guess at the structure, which DFT may not use (4 atoms): 18 s on 4 vCPUs (AMD EPYC).", "r²SCAN single point, 9 runs: from 5 s (4 atoms, 7×7×7 k-mesh, light settings) to 25 s (8 atoms, 256 k-points, spin-polarised, light settings) on 4 vCPUs (AMD EPYC), summing to 91 s.", "r²SCAN relaxation, 2 runs (4 atoms, 4 steps): 7 s (432 k-points) and 17 s (14×14×14 k-mesh) on 4 vCPUs (AMD EPYC).", "r²SCAN single point with band energies (4 atoms, 8×8×8 k-mesh, bands at 96 k-points): 9 s on 4 vCPUs (AMD EPYC).", "Together these used 9.5 vCPU-minutes."]}}